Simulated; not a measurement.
{"formula": "MgRhAl2", "space_group": "Cmcm", "property": "Bader charges", "method": {"name": "r²SCAN, with Bader's analysis of the density", "program": "our DFT code", "known_error": "In our tests on over 100 crystals, our DFT code's and VASP's mean charges of an element differed by 0.01 e in the median, and by about 0.3 e at most, in perchlorates, where our DFT code's match a calculation with all the electrons."}, "notes": ["A Bader charge is not an oxidation state: in a salt it's usually smaller, and in an alloy it also counts how the atoms share the space.", "Our own script averages the atoms' charges, and gives any maximum of the density on a bond between two like atoms of a non-metal or metalloid to those atoms.", "Electrons between the atoms, as in an electride, count as an atom's unless the density has a maximum there."], "values": {"mean_charges_e": {"Mg": 1.58, "Rh": -3.9, "Al": 1.16}, "mean_basin_volumes_Å3": {"Mg": 6.3, "Rh": 35.8, "Al": 12.3}}, "structure": {"cell": {"a": 3.911, "b": 9.303, "c": 7.344}, "sites": [["Mg", "4c", 0, 0.0576, 0.25], ["Rh", "4c", 0, 0.7711, 0.25], ["Al", "8f", 0, 0.3513, 0.0575]], "relaxed_in": "r²SCAN", "starting_structure": "a calculated one from the Alexandria database"}, "ground_state": {"method": "r²SCAN", "program": "our DFT code", "energy_above_hull_meV_per_atom": 58, "magnetic_order": "none"}, "run_times": {"this_property": ["Our DFT code, r²SCAN single point with Bader charges (8 atoms, 800 k-points): 28 s on 4 vCPUs (AMD EPYC)."]}}